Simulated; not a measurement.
{"formula": "YZr3Ru4", "space_group": "R-3m", "property": "electric field gradients and quadrupole couplings", "method": {"name": "r²SCAN", "program": "dft", "known_error": "In our tests on 74 crystals, 83 quadrupole couplings of various elements lay typically 10% from the measured ones, and within 25% four times in five, though small ones can be far off."}, "notes": ["The gradients are for atoms at rest. Vzz is the tensor's principal value of largest size. A coupling is the size of eQVzz/h, for the isotope's tabulated quadrupole moment Q (Stone, IAEA, INDC(NDS)-0833, 2021). A site's number counts its element's sites in the structure's order."], "caution": "Some of these results are doubtful; see the notes after them.", "structure": {"cell": {"a": 4.653, "c": 22.867}, "sites": [["Y", "3a", 0, 0, 0], ["Zr", "3b", 0, 0, 0.5], ["Zr", "6c", 0, 0, 0.2491], ["Ru", "6c", 0, 0, 0.128], ["Ru", "6c", 0, 0, 0.3787]], "relaxed_in": "r²SCAN", "starting_structure": "a calculated one from the Alexandria database"}, "values": {"sites": {"Y": {"Vzz_1e21_V_per_m2": 0.44, "asymmetry": 0.0}, "Zr1": {"Vzz_1e21_V_per_m2": -0.75, "asymmetry": 0.0, "isotope": "91Zr", "quadrupole_coupling_size_MHz": 3.19, "highest_NQR_line_MHz": 0.957}, "Zr2": {"Vzz_1e21_V_per_m2": 0.16, "asymmetry": 0.0, "isotope": "91Zr", "quadrupole_coupling_size_MHz": 0.672, "highest_NQR_line_MHz": 0.201}, "Ru1": {"Vzz_1e21_V_per_m2": 0.79, "asymmetry": 0.0, "Vzz_axis": "along c (along its bonds to Y and Zr)", "isotope": "101Ru", "quadrupole_coupling_size_MHz": 8.74, "highest_NQR_line_MHz": 2.62}, "Ru2": {"Vzz_1e21_V_per_m2": -0.63, "asymmetry": 0.0, "Vzz_axis": "along c (towards a neighbouring Zr)", "isotope": "101Ru", "quadrupole_coupling_size_MHz": 7.01, "highest_NQR_line_MHz": 2.1}}}, "ground_state": {"method": "r²SCAN", "program": "dft", "energy_above_hull_meV_per_atom": 15, "magnetic_order": "none"}, "notes_on_the_results": {"notes": ["By Löwdin's projections, Ru1's d orbitals hold 7.44 electrons, and dxy + dx²−y² − (dxz + dyz)/2 − dz² is −0.04, with z along the axis of Vzz; Ru2's d orbitals hold 7.48 electrons, and dxy + dx²−y² − (dxz + dyz)/2 − dz² is +0.05, with z along the axis of Vzz. These counts move charge from anions to cations, so they compare only between sites with like neighbours, and to about 0.03 electron. A positive imbalance makes Vzz more positive, but uneven p orbitals, which aren't counted, often outweigh it.", "At Y, Zr1 and Zr2, a coarser mesh of k-points may change the gradient by up to a quarter, or by 0.04 × 10²¹ V/m² where it is small."]}, "run_times": {"this_property": ["r²SCAN single point with electric field gradients (8 atoms, 2,916 k-points): 14 s on 16 vCPUs (AMD EPYC).", "r²SCAN single point with electric field gradients (8 atoms, 1,372 k-points): 23 s on 4 vCPUs (AMD EPYC).", "r²SCAN single point (8 atoms, 784 k-points): 22 s on 4 vCPUs (AMD EPYC).", "Together these used 6.7 vCPU-minutes."]}}